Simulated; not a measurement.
{"formula": "Mg3Zn8In", "space_group": "P3m1", "property": "electric field gradients and quadrupole couplings", "method": {"name": "r²SCAN", "program": "dft", "known_error": "In our tests on 74 crystals, 83 quadrupole couplings of various elements lay typically 10% from the measured ones, and within 25% four times in five, though small ones can be far off."}, "notes": ["The gradients are for atoms at rest. Vzz is the tensor's principal value of largest size. A coupling is the size of eQVzz/h, for the isotope's tabulated quadrupole moment Q (Stone, IAEA, INDC(NDS)-0833, 2021). A site's number counts its element's sites in the structure's order.", "Spin–orbit coupling is left out, which can move the gradients at and beside In. In our tests it moved some heavy elements' by next to nothing, and Bi's in Bi₂Se₃ by over half."], "caution": "Some of these results are doubtful; see the notes after them.", "structure": {"cell": {"a": 5.171, "c": 8.514}, "sites": [["Mg", "1a", 0, 0, 0], ["Mg", "1a", 0, 0, 0.3664], ["Mg", "1b", "1/3", "2/3", 0.4907], ["Zn", "1c", "2/3", "1/3", 0.4357], ["Zn", "1c", "2/3", "1/3", 0.9346], ["Zn", "3d", 0.4981, 0.5019, 0.1863], ["Zn", "3d", 0.8363, 0.1637, 0.6782], ["In", "1b", "1/3", "2/3", 0.8678]], "relaxed_in": "r²SCAN", "starting_structure": "a calculated one from the Alexandria database"}, "values": {"sites": {"Mg1": {"Vzz_1e21_V_per_m2": 0.15, "asymmetry": 0.0, "isotope": "25Mg", "quadrupole_coupling_size_MHz": 0.745, "highest_NQR_line_MHz": 0.224}, "Mg2": {"Vzz_1e21_V_per_m2": 0.24, "asymmetry": 0.0, "isotope": "25Mg", "quadrupole_coupling_size_MHz": 1.17, "highest_NQR_line_MHz": 0.352}, "Mg3": {"Vzz_1e21_V_per_m2": 0.41, "asymmetry": 0.0, "isotope": "25Mg", "quadrupole_coupling_size_MHz": 1.97, "highest_NQR_line_MHz": 0.59}, "Zn1": {"Vzz_1e21_V_per_m2": -2.2, "asymmetry": 0.0, "isotope": "67Zn", "quadrupole_coupling_size_MHz": 6.49, "highest_NQR_line_MHz": 1.95}, "Zn2": {"Vzz_1e21_V_per_m2": -3.69, "asymmetry": 0.0, "isotope": "67Zn", "quadrupole_coupling_size_MHz": 10.9, "highest_NQR_line_MHz": 3.27}, "Zn3": {"Vzz_1e21_V_per_m2": 1.32, "asymmetry": 0.9, "isotope": "67Zn", "quadrupole_coupling_size_MHz": 3.9, "highest_NQR_line_MHz": 1.05}, "Zn4": {"Vzz_1e21_V_per_m2": -2.32, "asymmetry": 0.77, "isotope": "67Zn", "quadrupole_coupling_size_MHz": 6.83, "highest_NQR_line_MHz": 1.88}, "In": {"Vzz_1e21_V_per_m2": 1.84, "asymmetry": 0.0, "Vzz_axis": "along c (towards a neighbouring Mg)", "isotope": "115In", "quadrupole_coupling_size_MHz": 34.4, "highest_NQR_line_MHz": 5.73}}}, "ground_state": {"method": "r²SCAN", "program": "dft", "energy_above_hull_meV_per_atom": 29, "magnetic_order": "none"}, "notes_on_the_results": {"notes": ["At In, a coarser mesh of k-points changes the gradient by 7%.", "By Löwdin's projections, In's p orbital along the axis of Vzz holds 1.12 electrons, and the two across it 1.15 each on average. These counts move charge from anions to cations, so they compare only between sites with like neighbours, and to about 0.03 electron. In our tests an imbalance of under 0.2 electron followed the gradient poorly.", "At Mg1, Mg2, Mg3, Zn1, Zn2, Zn3 and Zn4, a coarser mesh of k-points may change the gradient by up to a quarter, or by 0.04 × 10²¹ V/m² where it is small.", "Where the asymmetry is near 1, Vzz's sign and axis say little."]}, "run_times": {"this_property": ["r²SCAN single point with electric field gradients (12 atoms, 1,176 k-points): 19 s on 16 vCPUs (AMD EPYC).", "r²SCAN single point with electric field gradients (12 atoms, 576 k-points): 40 s on 4 vCPUs (AMD EPYC).", "r²SCAN single point (12 atoms, 576 k-points): 48 s on 4 vCPUs (AMD EPYC).", "Together these used 11 vCPU-minutes."]}}